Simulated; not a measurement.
{"formula": "SrCaNp2O8", "space_group": "C2/m", "property": "altermagnetism and spin splitting", "method": {"name": "r²SCAN+U (U = 1 eV on Np)", "program": "dft", "known_error": "Its classing of a given order agreed with a second analysis for all 137 antiferromagnets in our tests, so it is as sure as the calculated order and structure."}, "notes": ["These values belong to the calculated collinear order, which may well not be the real one, and another order would have others.", "The values leave out spin–orbit coupling.", "The remaining notes are on the crystal's structure and ground state.", "The moments on neptunium are the spins alone, without the orbital moment, which opposes the spin and is usually as large or larger. The real moments on neptunium, and their order, may be quite different, or they may vanish.", "An order of f orbitals can distort a crystal far more here than it really does.", "With spin–orbit coupling a gap in r²SCAN+U is usually too narrow, so it needn't be nearer the real one than the gap without.", "r²SCAN+U can choose the wrong magnetic order, or give one to a crystal that really has none."], "caution": "The crystal's structure or ground state is in some doubt; see the notes after the results.", "values": {"is_altermagnet": false, "largest_spin_moment_within_a_sphere_μB": 0.99}, "structure": {"cell": {"a": 6.404, "b": 4.185, "c": 12.056, "beta": 99.01}, "sites": [["Sr", "2a", 0, 0, 0], ["Ca", "2d", 0, 0.5, 0.5], ["Np", "4i", 0.251, 0, 0.7424], ["O", "4i", 0.058, 0, 0.2169], ["O", "4i", 0.1828, 0, 0.5796], ["O", "4i", 0.3215, 0, 0.9062], ["O", "4i", 0.4384, 0, 0.2993]], "relaxed_in": "r²SCAN+U (U = 1 eV on Np)", "starting_structure": "a calculated one, made by putting other elements into a structure from the Materials Project or the Crystallography Open Database and relaxing it with the learned potential PET-OMat"}, "ground_state": {"method": "r²SCAN+U", "program": "dft", "energy_above_hull_meV_per_atom": 48, "magnetic_order": "antiferromagnetic", "kind_of_order_is_decided_in_this_method": false}, "notes_on_the_results": {"notes": ["In the calculated order, spins are parallel out to 4.18 Å, and opposed in all of the Np–Np pairs at 6.21 Å and in none at 6.40 Å. The real crystal's pattern can be another.", "It isn't an altermagnet, since an inversion takes one spin's atoms to the other's, which makes the two spins' bands the same at every k-point. None of the orders that were searched is one.", "The remaining notes are on the crystal's structure and ground state.", "The crystal's relaxation began in space group R-3m with 12 atoms in the primitive cell, and didn't keep that symmetry.", "The magnetic order is undecided, since the lowest states are too close to rank with confidence."]}}